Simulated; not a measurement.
{"formula": "Ru2Sn3", "space_group": "P-4c2", "property": "surface energy and work function", "of": {"face": "(1 0 0)", "terminations": ["half a plane of Sn, with Sn at 0.74 Å and 2 Ru at 1.72 Å beneath it as cut", "half a plane of Sn, with Sn at 0.26 Å and 2 Ru at 1.37 Å beneath it as cut"]}, "method": {"name": "r²SCAN on a slab", "program": "dft", "known_error": "In our r²SCAN tests, work functions were 0.2 eV too low on average and up to 0.7 (37 faces of 16 crystals), and five elements' mean surface energies within 21% of measurement; compounds' are untested."}, "notes": ["The surface stress is rough: in our test on one face of a metal, it went from 0.8 to 1.9 N/m with the mesh and the thickness.", "The cut leaves half of one plane on each side, and a face that ends in a whole plane can have very different values.", "The cut breaks 21.0 Ru–Sn (2.58 to 3.37 Å) and 8.1 Sn–Sn (3.15 to 3.27 Å) bonds per nm², for the two new faces together.", "The slab's two sides differ, so its energy and stress are their means, and any pair of numbers is in the order of the terminations.", "The slab is bare and stoichiometric. A learned potential (PET-OMat) chose its cut and starting positions, from which r²SCAN relaxed it, with its middle held. A reconstruction may have been missed, and no other thickness was tried.", "The values leave out spin–orbit coupling."], "caution": "Some of these results are doubtful; see the notes after them.", "structure": {"cell": {"a": 6.196, "c": 9.973}, "sites": [["Ru", "2a", 0, 0, 0.25], ["Ru", "2d", 0.5, 0.5, 0], ["Ru", "4i", 0, 0.5, 0.1238], ["Sn", "4e", 0.3205, 0.3205, 0.25], ["Sn", "8j", 0.1582, 0.2782, 0.9159]], "relaxed_in": "r²SCAN", "starting_structure": "a measured one from the Crystallography Open Database", "slab": {"atoms": 80, "thickness_A": 12.4, "surface_cell": {"a": 9.97, "b": 12.39, "gamma": 90.0}}}, "values": {"mean_surface_energy_J_per_m2": 1.82, "work_function_eV": [4.48, 4.49], "mean_tensile_surface_stress_averaged_over_directions_N_per_m": 1.9, "outer_atoms_move_out_from_slab_middle_A": [{"Sn": -0.55}, {"Sn": -0.35}]}, "ground_state": {"method": "r²SCAN", "program": "dft", "energy_above_hull_meV_per_atom": 0, "magnetic_order": "none"}, "notes_on_the_results": {"notes": ["Relaxing forms new Ru–Sn bonds of 2.77 Å in place of severed ones.", "It moves Sn atoms by up to 1.2 Å, so the values are of a face that has rearranged, and may no longer end as it was cut.", "Another cut of this face gives 1.74 J/m², as the mean of its two sides.", "The remaining notes are on the crystal's structure and ground state.", "The ground state's bands, in r²SCAN, touch or overlap only slightly, and that functional can close a real gap.", "Spin–orbit coupling takes the ground state's density of states at the Fermi level from 0.04 to 0.00 per eV per atom."]}, "run_times": {"this_property": ["The learned potential PET-OMat, first guess at the structure, which DFT may not use (20 atoms): 15 s on 4 vCPUs (AMD EPYC).", "The learned potential PET-OMat, screening and relaxations of candidate slabs, 4 runs: from 62 s (at most 112 atoms, 1 face) to 3.1 min (at most 112 atoms, 12 faces) on 16 vCPUs (Intel Xeon), summing to 6.9 min.", "r²SCAN relaxation in a fixed cell, 7 runs (cell with vacuum): from 1.9 min (40 atoms, 24 k-points, 7 steps) to 9.3 min (80 atoms, 12 k-points, 12 steps) on 16 vCPUs (AMD EPYC), summing to 27 min.", "r²SCAN single point, 12 runs: from 36 s (20 atoms, 567 k-points) to 4.3 min (80 atoms, 30 k-points, cell with vacuum) on 16 vCPUs (AMD EPYC), summing to 25 min.", "Together these used 16 vCPU-hours.", "These runs were for 7 cuts of its faces together."]}}